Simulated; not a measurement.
{"formula": "LaCuGe2", "space_group": "Cmcm", "property": "orbital make-up of the electronic states", "method": {"name": "r²SCAN, with Löwdin's projections of the states", "program": "our DFT code", "known_error": "In our tests on 61 crystals, our DFT code and VASP agreed within 0.05 eV on a centre and 1 point on a share nine times in ten, but another choice of orbitals often changes a share by 10 to 60% of itself, and typically moves a centre by 0.1 eV, or by 0.3 for an early metal's d and 0.7 for a metal's p."}, "notes": ["Our DFT code projects the states on free atoms' orbitals, made orthogonal by Löwdin's method, and our own script averages over energy, so counts and shares are approximate.", "A shell's centre is the mean energy of the middle 80% of its filled states, over all its element's atoms, and its marks are the means around their 10% and 90% points. Its count includes its share of the bonds, so a formally empty shell has one too.", "Energies are from the Fermi level, and states are counted down to −12 eV, or −17 for La 5d, Ge 4s and Ge 4p. A shell may have gaps between its marks, so its centre is a mean and needn't be a level. Weight in a distant band can pull a mark far out, and the centre too.", "Densities of states are of both spins, and are converged to about 5%, except beside narrow peaks and in dips. Those at the Fermi level are averaged over about 0.1 eV, so beside a steep edge they take in its tail.", "The rest of the states lies in shells that aren't named, such as most elements' outer s, or in no orbital, as between the atoms. Most metals' empty p shells aren't projected on, so their neighbours' counts and shares take in part of that weight.", "The d shell of La is wide enough to take in part of the neighbours' states, so its weight in the filled states and at the Fermi level can be too high.", "The f shell of La is empty in the free atom, so its count is mixed in from other states, and its weight in the filled states and at the Fermi level depends much on the projection."], "values": {"filled_shells": {"La 5d": {"electrons_per_atom": 2.2, "centre_eV": -2.79, "lower_mark_eV": -8.5, "upper_mark_eV": -0.6}, "La 4f": {"electrons_per_atom": 0.2, "centre_eV": -1.85, "lower_mark_eV": -5.6, "upper_mark_eV": -0.3}, "Cu 3d": {"electrons_per_atom": 9.7, "centre_eV": -3.76, "lower_mark_eV": -4.5, "upper_mark_eV": -2.6}, "Ge 4s": {"electrons_per_atom": 1.4, "centre_eV": -8.81, "lower_mark_eV": -10.9, "upper_mark_eV": -3.5}, "Ge 4p": {"electrons_per_atom": 2.9, "centre_eV": -3.16, "lower_mark_eV": -6.9, "upper_mark_eV": -1.0}}, "states_at_the_fermi_level_per_eV_per_atom": 0.27, "mean_states_per_eV_per_atom_in_ranges_from_the_fermi_level": {"−1.5 to 0 eV": 0.4, "−0.3 to 0 eV": 0.23, "0 to 0.3 eV": 0.29, "0 to 1.5 eV": 0.44}, "shares_at_the_fermi_level_percent": {"Ge 4p": 40, "La 5d": 31, "Cu 3d": 8, "Ge 4s": 8, "La 4f": 8, "the rest": 6}, "states_at_the_fermi_level_per_eV_per_atom_of_its_element": {"La 5d": 0.33, "La 4f": 0.082, "Cu 3d": 0.09, "Ge 4s": 0.043, "Ge 4p": 0.22}}, "structure": {"cell": {"a": 4.398, "b": 17.166, "c": 4.267}, "sites": [["La", "4c", 0, 0.1068, 0.25], ["Cu", "4c", 0, 0.3211, 0.25], ["Ge", "4c", 0, 0.4603, 0.25], ["Ge", "4c", 0, 0.751, 0.25]], "relaxed_in": "r²SCAN", "starting_structure": "a calculated one from the Materials Project"}, "ground_state": {"method": "r²SCAN", "program": "our DFT code", "energy_above_hull_meV_per_atom": 0, "magnetic_order": "none"}, "notes_on_the_results": {"notes": ["Within 1.5 eV of the Fermi level the density of states, per eV and atom and averaged over about 0.1 eV, is highest (0.90) at the upper end of that range. Within 1.5 eV of the Fermi level it is lowest (0.23) at −0.15 eV."]}, "run_times": {"this_property": ["Our DFT code, r²SCAN single point with density of states (8 atoms, 8×8×8 k-mesh, 3,840-point k-mesh for the density of states): 45 s on 16 vCPUs (Intel Xeon)."]}}